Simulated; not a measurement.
{"formula": "CaMgP2O7", "space_group": "P-1", "property": "large polarons", "method": {"name": "r²SCAN, by Fröhlich's model and Feynman's solution of it, from the band masses, the Born charges and the vibrations at Γ", "program": "dft", "known_error": "In our tests on six simple semiconductors and halides, the electrons' coupling lay within 20% of the value that follows from measurements in five (listed by Devreese, arXiv:cond-mat/0004497) and was half of it in CuCl (whose measured phonon we took from memory), and holes, edges of d or f bands and compounds of Pb, Bi or Po weren't tested."}, "notes": ["Masses are in electron masses, at the polar phonons' energy from each band edge, and α is the Fröhlich coupling. The model leaves out short-range forces, which can trap a carrier whatever its α.", "Here k is in the reciprocal vectors of the cell that is given.", "The remaining notes are on the crystal's structure and ground state.", "The gap in r²SCAN is typically 20 to 30% too narrow, by our tests."], "caution": "Some of these results are doubtful; see the notes after them.", "structure": {"cell": {"a": 6.437, "b": 6.531, "c": 6.622, "alpha": 66.14, "beta": 87.03, "gamma": 82.52}, "sites": [["Ca", "2i", 0.14, 0.2313, 0.3203], ["Mg", "2i", 0.3512, 0.4017, 0.7251], ["P", "2i", 0.142, 0.7307, 0.2493], ["P", "2i", 0.3709, 0.8615, 0.8276], ["O", "2i", 0.029, 0.3949, 0.7828], ["O", "2i", 0.066, 0.8838, 0.3631], ["O", "2i", 0.2195, 0.8947, 0.0169], ["O", "2i", 0.2716, 0.7066, 0.7534], ["O", "2i", 0.3283, 0.5542, 0.3646], ["O", "2i", 0.3743, 0.1023, 0.6575], ["O", "2i", 0.4158, 0.244, 0.063]], "relaxed_in": "r²SCAN", "starting_structure": "a guess, made by putting other elements into another crystal's structure, and relaxing or resizing it with learned potentials"}, "values": {"electron_frohlich_coupling": 2.72, "electron_polaron_binding_meV": 180, "electron_polaron_mass_m_e": 0.88, "hole_frohlich_coupling": null, "hole_polaron_binding_meV": null, "hole_polaron_mass_m_e": null, "mean_longitudinal_polar_phonon_meV": 64}, "ground_state": {"method": "r²SCAN", "program": "dft", "energy_above_hull_meV_per_atom": 0, "magnetic_order": "none"}, "notes_on_the_results": {"notes": ["ε∞ is 2.68 and ε₀ is 8.23, and 1/ε∞ − 1/ε₀, as a mean over directions, is 0.249. The longitudinal polar modes that screen most lie between 21 and 150 meV. One mean stands for them only roughly.", "Electrons, at Γ: the conductivity mass is 0.50, and α uses ⟨√m⟩² = 0.50. Summed over the polar modes, α is 2.72, and with a mean phonon of 64 meV the length √(ħ/2mω) is 10.9 Å. The polaron is bound by 180 meV, and its mass is 0.88.", "Holes, at Γ: the conductivity mass is 6.0, and α uses ⟨√m⟩² = 7.7. Summed over the polar modes, α is 10.34, and with a mean phonon of 65 meV the length √(ħ/2mω) is 2.8 Å. The polaron is bound by 927 meV, and its mass is 3200. With the band's anisotropy, the coupling is taken to add to the polaron's mass as α = 13.73 would in a round band. By direction and band, the masses run from about 3.0 to 24 or more, so one mass stands for them only roughly. The polaron's binding and mass are unsure, since so strongly coupled a carrier may well trap itself and hop, which a large polaron's model doesn't describe. None of these numbers for the holes counts as a value, since in r²SCAN another valley at the zone-boundary point k = (0.5, 0.5, 0), or a flat stretch of the band, lies within 0.05 eV of their edge, and the model leaves that out."]}, "run_times": {"this_property": ["r²SCAN DFPT Γ-point phonons, permittivity and Born charges with their ground state (22 atoms, 48 k-points, further k-points of its own for the field's response): 58 s on 16 vCPUs (AMD EPYC).", "r²SCAN single point with band energies, 3 runs (22 atoms, 48 k-points): from 8 s to 10 s (both of those: bands at 7 k-points) on 16 vCPUs, summing to 27 s.", "Together these used 23 vCPU-minutes."]}}